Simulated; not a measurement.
{"formula": "Mg2VO3", "space_group": "P-3m1", "property": "core-level binding energy in X-ray photoemission", "of": {"line": "Mg 2p3/2"}, "method": {"name": "r²SCAN+U (U = 1 eV on V) without the valence electrons' spin–orbit coupling, with a core electron taken out of one atom in a supercell of 144 atoms, and the valence electrons relaxed (ΔSCF)", "program": "dft", "known_error": "We have set no line with a U against a measurement. Without one, r²SCAN's own energies in crystals with a gap were usually too high, by up to 1.3 eV for a 1s line and 3.8 for others."}, "notes": ["The spins were started in the crystal's antiferromagnetic order.", "Counted from the valence band's top, an energy tells as much of that top as of the atom's charge, and a spectrum that is counted from the Fermi level would lie higher.", "The energies are the calculation's own, with no measured line to set their scale. In the supercell, the DFT code's search for a lower state of the electrons was off. Satellites, vibrations and surfaces are left out.", "The remaining notes are on the crystal's structure and ground state.", "In our tests on oxides, the gap in r²SCAN with a U missed measured ones by 0.5 eV on average, and was about as often too wide as too narrow.", "r²SCAN+U can choose the wrong magnetic order, or give one to a crystal that really has none."], "caution": "The crystal's structure or ground state is in some doubt; see the notes after the results.", "values": {"binding_energy_from_the_valence_band_top_eV": 51.99, "counted_from": "the valence band's top"}, "structure": {"cell": {"a": 2.983, "c": 7.427}, "sites": [["Mg", "2d", "1/3", "2/3", 0.3367], ["V", "1a", 0, 0, 0], ["O", "1b", 0, 0, 0.5], ["O", "2d", "1/3", "2/3", 0.8229]], "relaxed_in": "r²SCAN+U (U = 1 eV on V)", "starting_structure": "a calculated one from the Open Quantum Materials Database"}, "ground_state": {"method": "r²SCAN+U", "program": "dft", "energy_above_hull_meV_per_atom": 0, "magnetic_order": "antiferromagnetic"}, "notes_on_the_results": {"notes": ["The same calculation in plain r²SCAN gives 52.49 eV.", "The hole leaves the supercell charged. The DFT code adds 0.44 eV for its periodic images, with the electrons' permittivity of 3.8 to 4.4 that it gives in PBEsol+U.", "The remaining notes are on the crystal's structure and ground state.", "The lowest calculated mixture of competing phases rests on the fitted energy of V, with which that metal's compounds are usually off by 0.1 eV for each of its atoms, and seldom by over 0.3. Alloys and other metal-rich compounds of V are left out in r²SCAN+U, and one of them might lower the mixture.", "A non-collinear magnetic order, of which none was calculated, is likely to be lower.", "In its magnetic order, a distortion strains the crystal by up to 0.3% and shifts atoms by up to 0.05 Å, which is averaged out in the structure that is given."]}, "run_times": {"this_property": ["r²SCAN+U single point (24 atoms, 24 k-points, spin-polarised): 13 s on 4 vCPUs (AMD EPYC).", "PBEsol+U DFPT permittivity and Born charges with their ground state (24 atoms, 80 k-points, further k-points of its own for the field's response, spin-polarised): 57 s on 16 vCPUs (AMD EPYC).", "pydefect, image-charge correction: 2 s on 4 vCPUs (AMD EPYC).", "r²SCAN+U ΔSCF core-level binding energy from a ground state and a core-hole run (144 atoms, 4 k-points, spin-polarised): 6.6 min on 16 vCPUs (AMD EPYC).", "r²SCAN single point (24 atoms, 24 k-points, spin-polarised): 11 s on 4 vCPUs (AMD EPYC).", "r²SCAN ΔSCF core-level binding energy from a ground state and a core-hole run (144 atoms, 4 k-points, spin-polarised): 6.3 min on 16 vCPUs (AMD EPYC).", "Together these used 3.7 vCPU-hours."]}}